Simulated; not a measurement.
{"formula": "Cs2Mo5O16", "space_group": "C2/c", "property": "band gap", "method": {"name": "HSE06, without phonons or spin–orbit coupling, but for the values that name the coupling", "program": "dft"}, "notes": ["HSE06's band edges were sought on its k-mesh, at points where the ground state's bands lie at or near their edges, and where its own levels pointed to a narrower gap. So a place that symmetry doesn't fix is usually taken from those bands, and is only rough.", "Coordinates of k are in the reciprocal axes of the conventional cell."], "values": {"band_gap_eV": 4.39, "gap_type": "indirect, but nearly direct", "valence_top_at": "zone-boundary point k = (0, 0, 0.5)", "conduction_bottom_at": "near k = (0.62, 0, −0.02)", "least_direct_gap_eV": 4.4, "least_direct_gap_at": "near k = (0.62, 0, −0.02)", "band_gap_with_spin_orbit_eV": 4.39}, "structure": {"cell": {"a": 21.689, "b": 5.542, "c": 14.365, "beta": 122.17}, "sites": [["Cs", "8f", 0.2206, 0.1593, 0.3351], ["Mo", "4e", 0, 0.1373, 0.25], ["Mo", "8f", 0.062, 0.3303, 0.6086], ["Mo", "8f", 0.1083, 0.2154, 0.9642], ["O", "8f", 0.0096, 0.1802, 0.6598], ["O", "8f", 0.0287, 0.3271, 0.1857], ["O", "8f", 0.0565, 0.3935, 0.02], ["O", "8f", 0.071, 0.1046, 0.5351], ["O", "8f", 0.0964, 0.0357, 0.3653], ["O", "8f", 0.1341, 0.4515, 0.9171], ["O", "8f", 0.149, 0.3639, 0.7199], ["O", "8f", 0.1884, 0.146, 0.0852]], "relaxed_in": "r²SCAN", "starting_structure": "a measured one from the Crystallography Open Database"}, "ground_state": {"method": "r²SCAN", "program": "dft", "energy_above_hull_meV_per_atom": 0, "band_gap_eV": 3.33, "magnetic_order": "none"}, "notes_on_the_results": {"notes": ["At their nearest, the two edges' k-points lie 0.24 Å⁻¹ apart.", "Spin–orbit coupling doesn't change the gap in r²SCAN on this structure, and so is taken not to change HSE06's."], "on_the_method": {"known_error": "In our tests on 35 oxides of early transition metals to which it gave over 4 eV, HSE06's gap was always wider than the measured one, mostly an edge of absorption, by 1.0 eV on average."}}, "run_times": {"this_property": ["HSE06 single point with band energies (46 atoms, 12 k-points, bands at 5 k-points): 49 s on 32 vCPUs (AMD EPYC).", "r²SCAN+SOC single point with band energies (46 atoms, 24 k-points, with a search for the band edges over many further k-points): 72 s on 16 vCPUs (AMD EPYC).", "Together these used 45 vCPU-minutes.", "Of these, the runs added for a study of the band edges with spin–orbit coupling (methods run: r²SCAN+SOC) used 19 vCPU-minutes.", "A calculation may also rest on runs that weren't added for it."]}}